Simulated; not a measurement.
{"formula": "ZnCoTi(PO4)3", "space_group": "R3c", "property": "magnetic ground state among collinear orders", "method": {"name": "r²SCAN+U (U = 2.3 eV on Co and 1.4 eV on Ti)", "program": "dft", "known_error": "On oxides and halides with a U in our tests, it told rightly whether a magnet has a net moment or is an antiferromagnet in 158 of 184, missed measured ordered moments by 0.3 μB on average, and gave an order to 10 of 11 that really have none. Its competing phases and elements may have used any of our builds. Put on one zero, their energies agreed within 0.13 meV per atom in nine of ten, but about one magnetic run in fifty ended in another state."}, "notes": ["The moments are spins alone, and a site's is that within a sphere whose radius is about 0.4 of its atom's shortest bond.", "A label such as O3 counts that element's sites, in the structure's order.", "In our tests on oxides, the gap in r²SCAN with a U missed measured ones by 0.5 eV on average, and was about as often too wide as too narrow."], "caution": "Some of these results are doubtful; see the notes after them.", "structure": {"cell": {"a": 8.543, "c": 20.397}, "sites": [["Zn", "6a", 0, 0, -0.0002], ["Co", "6a", 0, 0, 0.1409], ["Ti", "6a", 0, 0, 0.3528], ["P", "18b", 0.0388, 0.3717, 0.412], ["O", "18b", 0.0035, 0.191, 0.8067], ["O", "18b", 0.0193, 0.1824, 0.4213], ["O", "18b", 0.1414, 0.4642, 0.3505], ["O", "18b", 0.1669, 0.4833, 0.7392]], "relaxed_in": "r²SCAN+U (U = 2.3 eV on Co and 1.4 eV on Ti)", "starting_structure": "a calculated one from the Alexandria database"}, "values": {"magnetic_order": "antiferromagnetic", "kind_of_order_is_decided_in_this_method": false, "net_moment_μB_per_formula_unit": 0.0, "site_moments_μB": {"Co": [3.06, -3.06], "O3": [0.09, -0.09], "O4": [0.05, -0.05]}, "list_of_orders": [{"order": "the ground state's order (spins opposed in all of the Co–Co pairs at 5.99 Å)", "energy_meV_per_magnetic_atom": -27}, {"order": "spins opposed in 2/3 of the Co–Co pairs at 5.99 Å", "energy_meV_per_magnetic_atom": -18.3}, {"order": "spins opposed in half of the Co–Co pairs at 5.99 Å", "energy_meV_per_magnetic_atom": -13.8}, {"order": "spins opposed in 1/3 of the Co–Co pairs at 5.99 Å", "energy_meV_per_magnetic_atom": -9.2}, {"order": "parallel spins", "energy_meV_per_magnetic_atom": 0}]}, "ground_state": {"method": "r²SCAN+U", "program": "dft", "energy_above_hull_meV_per_atom": 35}, "notes_on_the_results": {"notes": ["By their coarse meshes of k-points, the list's energies can be several meV off.", "Spins are opposed in all of the Co–Co pairs at 5.99 Å and in none at 8.40 Å. The spins form alternating (101) layers, 3.5 Å apart.", "This is the lowest state found from six collinear starts. The list's distances and energies, per Co, are from rougher runs with fewer k-points, on the structure relaxed from parallel spins. With the full k-points, and relaxed only where that promised a gain, this state lies 27 meV per Co below parallel spins. Relaxing this order promised next to no gain, so its structure is the one to which the parallel start relaxed. The list leaves out the state without moments, which lies at +606.", "The electrons with a U may settle in several states, and this is the lowest that a search found in this cell."]}}